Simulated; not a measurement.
{"formula": "BaNi2In8O15", "space_group": "Cmc2_1", "property": "orbital make-up of the electronic states", "method": {"name": "r²SCAN+U (U = 2.4 eV on Ni), with Löwdin's projections of the states", "program": "our DFT code", "known_error": "In our tests on eleven compounds of Cr to Ni, VASP's U, which acts on other orbitals than our DFT code's, gave the d states 1 to 9 points more of the valence edge, in one made the lowest empty state another band's, and moved the d states' centre up by up to 0.4 eV and the anion's p down by up to 0.6 in the five where those were compared, while another choice of orbitals often changes a share by 10 to 60% of itself."}, "notes": ["Our DFT code projects the states on free atoms' orbitals, made orthogonal by Löwdin's method, and our own script averages over energy, so counts and shares are approximate.", "A shell's centre is the mean energy of the middle 80% of its filled states, over all its element's atoms, and its marks are the means around their 10% and 90% points. Its count includes its share of the bonds, so a formally empty shell has one too.", "What a shell has below the lowest energy that is counted, as in the 2s bands of N, O and F, is left out, so its count can be short.", "Energies are from the valence-band top, and states are counted down to −12 eV, or −17 for Ba 5p and In 5s. A shell may have gaps between its marks, so its centre is a mean and needn't be a level. Weight in a distant band can pull a mark far out, and the centre too.", "The U lowers the filled states of the shell that it acts on and raises the empty ones, so these figures depend on its size.", "The shares of the highest filled and the lowest empty state are means over any states that are degenerate with them. Those within 0.3 eV can differ, since a flatter band nearby can outweigh that state.", "The empty d shell of Ba is projected on for the shares, and not for the counts.", "The d shell of Ba is wide enough to take in part of the neighbours' states, so its weight in the filled states can be too high.", "These states are calculated without spin–orbit coupling, which would split Ba 5p and In 5p.", "The remaining notes are on the crystal's structure and ground state.", "In our tests on oxides of divalent Mn or Ni, the gap in r²SCAN with a U was mostly too narrow, by up to 1.8 eV.", "r²SCAN+U can choose the wrong magnetic order, or give one to a crystal that really has none."], "caution": "Some of these results are doubtful; see the notes after them.", "structure": {"cell": {"a": 12.256, "b": 11.106, "c": 9.947}, "sites": [["Ba", "4a", 0, 0.2147, 0.004], ["Ni", "8b", 0.2453, 0.089, 0.0936], ["In", "4a", 0, 0.0641, 0.345], ["In", "4a", 0, 0.4424, 0.6213], ["In", "8b", 0.1314, 0.1637, 0.6288], ["In", "8b", 0.1312, 0.329, 0.3327], ["In", "8b", 0.2354, 0.4134, 0.8682], ["O", "4a", 0, 0.1067, 0.7524], ["O", "4a", 0, 0.2386, 0.4743], ["O", "4a", 0, 0.386, 0.2084], ["O", "8b", 0.1298, 0.0116, 0.4877], ["O", "8b", 0.1303, 0.1558, 0.2341], ["O", "8b", 0.1285, 0.34, 0.7172], ["O", "8b", 0.1275, 0.4749, 0.4763], ["O", "8b", 0.2452, 0.4365, 0.2254], ["O", "8b", 0.2471, 0.2502, 0.4812]], "relaxed_in": "r²SCAN+U (U = 2.4 eV on Ni)", "starting_structure": "a calculated one from the Materials Project"}, "values": {"filled_shells": {"Ba 5p": {"electrons_per_atom": 5.9, "centre_eV": -11.08, "lower_mark_eV": -11.3, "upper_mark_eV": -10.8}, "Ni 3d": {"electrons_per_atom": 8.2, "centre_eV": -2.42, "lower_mark_eV": -4.8, "upper_mark_eV": -0.6}, "In 5s": {"electrons_per_atom": 0.6, "centre_eV": -4.82, "lower_mark_eV": -5.8, "upper_mark_eV": -2.7}, "In 5p": {"electrons_per_atom": 0.7, "centre_eV": -3.14, "lower_mark_eV": -4.9, "upper_mark_eV": -1.4}, "O 2p": {"electrons_per_atom": 5.0, "centre_eV": -2.17, "lower_mark_eV": -4.8, "upper_mark_eV": -0.5}}, "shares_within_0.3_eV_of_the_valence_band_top_percent": {"O 2p": 76, "Ni 3d": 19, "In 5p": 1, "the rest": 3}, "shares_within_0.3_eV_of_the_conduction_band_bottom_percent": {"In 5s": 41, "O 2p": 11, "In 5p": 3, "the rest": 45}, "shares_of_the_highest_filled_state_percent": {"O 2p": 76, "Ni 3d": 20, "In 5p": 1, "the rest": 3}, "shares_of_the_lowest_empty_state_percent": {"In 5s": 44, "O 2p": 6, "In 5p": 1, "the rest": 49}}, "ground_state": {"method": "r²SCAN+U", "program": "our DFT code", "energy_above_hull_meV_per_atom": 21, "magnetic_order": "antiferromagnetic"}, "notes_on_the_results": {"notes": ["The highest energy at which Ba 5p holds most of the states is −10.93 eV, and the next band begins 4.90 eV above that.", "The rest of the states lies in shells that aren't named, such as most elements' outer s, or in no orbital, as between the atoms. At the conduction-band bottom it is so large that the named shells are a poor description. Most metals' empty p shells aren't projected on, so their neighbours' counts and shares take in part of that weight."]}, "run_times": {"this_property": ["Our DFT code, r²SCAN+U single point with density of states, 2 runs (52 atoms, 3×3×3 k-mesh, 294-point k-mesh for the density of states, spin-polarised): 11 to 13 min each on 16 vCPUs (AMD EPYC).", "Of these, the runs added for the analysis of the shells (methods run: r²SCAN+U) used 3.0 vCPU-hours.", "Of these, the runs added for the analysis of the band edges (methods run: r²SCAN+U) used 3.6 vCPU-hours.", "A calculation may also rest on runs that weren't added for it."]}}